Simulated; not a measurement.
{"formula": "RhAgIn2", "space_group": "P4/mmm", "property": "Bader charges", "method": {"name": "r²SCAN, with Bader's analysis of the density", "program": "our DFT code", "known_error": "In our tests on over 100 crystals, our DFT code's and VASP's mean charges of an element differed by 0.01 e in the median, and by about 0.3 e at most, in perchlorates, where our DFT code's match a calculation with all the electrons."}, "notes": ["A Bader charge is not an oxidation state: in a salt it's usually smaller, and in an alloy it also counts how the atoms share the space.", "Our own script averages the atoms' charges, and gives any maximum of the density on a bond between two like atoms of a non-metal or metalloid to those atoms.", "Electrons between the atoms, as in an electride, count as an atom's unless the density has a maximum there."], "values": {"mean_charges_e": {"Rh": -0.72, "Ag": -0.31, "In": 0.51}, "mean_basin_volumes_Å3": {"Rh": 18.6, "Ag": 19.6, "In": 17.3}}, "structure": {"cell": {"a": 3.235, "c": 6.949}, "sites": [["Rh", "1a", 0, 0, 0], ["Ag", "1b", 0, 0, 0.5], ["In", "2h", 0.5, 0.5, 0.2286]], "relaxed_in": "r²SCAN", "starting_structure": "a calculated one from the Alexandria database"}, "ground_state": {"method": "r²SCAN", "program": "our DFT code", "energy_above_hull_meV_per_atom": 114, "magnetic_order": "none"}, "run_times": {"this_property": ["Our DFT code, r²SCAN single point with Bader charges (4 atoms, 2,800 k-points): 13 s on 4 vCPUs (AMD EPYC)."]}}